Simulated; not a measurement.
{"formula": "Cs2YbCdBi2", "space_group": "P-4m2", "property": "refractive index and optical absorption", "method": {"name": "r²SCAN with spin–orbit coupling, by independent particles, with the shift that would give HSE06's gap without the coupling, and without excitons, local fields or phonons", "program": "dft"}, "notes": ["Optical spectrum by independent particles, in the DFT code with r²SCAN and spin–orbit coupling, on the structure that r²SCAN+rVV10 relaxed, without excitons, local fields or phonons. Each transition is smeared by 0.1 eV, which limits how well an onset is placed.", "The remaining notes are on the crystal's structure and ground state.", "r²SCAN binds trivalent Yb too weakly, by about 0.6 eV for each Yb atom beyond its usual error, and divalent YbCl₂ by 0.4, in our tests against measurement.", "r²SCAN puts ytterbium's filled 4f states too high, so the real gap may be much wider than r²SCAN's."], "caution": "Some of these results are doubtful; see the notes after them.", "structure": {"cell": {"a": 5.133, "c": 9.095}, "sites": [["Cs", "2g", 0, 0.5, 0.357], ["Yb", "1a", 0, 0, 0], ["Cd", "1b", 0.5, 0.5, 0], ["Bi", "2g", 0, 0.5, 0.8059]], "relaxed_in": "r²SCAN+rVV10", "starting_structure": "a calculated one from the Open Quantum Materials Database"}, "values": {"refractive_index_at_589_nm": null, "onset_of_direct_absorption_at_1_per_μm_eV": null}, "ground_state": {"method": "r²SCAN+rVV10", "program": "dft", "energy_above_hull_meV_per_atom": 0, "magnetic_order": "none"}, "notes_on_the_results": {"notes": ["Since the unshifted direct gap with the coupling is so narrow, none of the figures in these notes is given as a value.", "Every transition is moved up by 0.75 eV, which without the coupling would make the least direct gap 0.86 eV, as in HSE06. The coupling narrows r²SCAN's least direct gap by 0.07 eV, to 0.03 eV, which the shift makes 0.79 eV. It narrows r²SCAN's band gap by 0.07 eV, and the same change turns the 0.79 eV in HSE06 into 0.72 eV.", "Averaged over polarisations, absorption reaches 1 per μm (10⁴ cm⁻¹) at 0.79 eV, which is 0.07 eV above the band gap of 0.72 eV, and 10 per μm at 0.97 eV. At 589 nm (2.10 eV) it is 9.3 per μm.", "Up to 8 eV, the mean ε₂, smoothed by 0.1 eV, has peaks of 13 at 1.1 eV and 12 at 3.7 eV.", "With the ions held, the mean permittivity is 11.88 in the static limit, for a long-wave index of 3.45 and a birefringence of 0.587. At 589 nm the mean refractive index is 3.12 (3.09 across c and 3.17 along c), with a birefringence of 0.079. That photon's energy lies above the direct gap, so the index there is the real part of a complex one, and can change fast with the wavelength. The mean index rises by 0.4676 from 656 to 486 nm, for an Abbe number of 4.5, which doesn't count, since the crystal absorbs at or near those wavelengths.", "Sunlight (AM1.5G) offers 59.6 mA/cm² above the band gap of 0.72 eV, of which a film 500 nm thick on a mirror, with no reflection at its front, absorbs 55.3 by direct transitions. With only the radiative loss of a perfect absorber with that gap, the film's efficiency would be 22.4%.", "Without the coupling, by the same functional and shift, absorption would reach 1 per μm at 0.87 eV, which is 0.08 eV above its band gap of 0.79 eV; at 589 nm the absorption would be 7.5 per μm and the index 3.10; the film's efficiency would be 23.8%.", "The shift exceeds the unshifted direct gap with the coupling, so the strength of the absorption near the edge is uncertain. With the coupling the unshifted direct gap is under 0.15 eV. In this sum one k-point at so narrow a gap stands for its whole cell of the mesh, or is missed, so the absorption near the edge and the permittivity can be out several times over. r²SCAN misplaces the f levels of Yb, so the transitions from or to them are unreliable.", "The remaining notes are on the crystal's structure and ground state.", "Spin–orbit coupling takes the ground state's density of states at the Fermi level from 0.00 to 0.45 per eV per atom."], "on_the_method": {"known_error": "Our tests don't cover a spectrum that fails its checks."}}, "run_times": {"this_property": ["r²SCAN single point, 3 runs (6 atoms): from 5 s (75 k-points) to 20 s (384 k-points) on 4 vCPUs (AMD EPYC), summing to 34 s.", "r²SCAN single point with band energies, 2 runs (6 atoms, 192 k-points): 12 s (bands at 14 k-points) and 18 s (bands at 109 k-points) on 4 vCPUs (AMD EPYC).", "HSE06 single point with band energies, 2 runs (6 atoms, 64 k-points, bands at 3 k-points): 68 s to 1.9 min each on 16 vCPUs.", "r²SCAN+SOC single point with band energies (6 atoms, 128 k-points, with a search for the band edges over many further k-points): 19 s on 16 vCPUs (Intel Xeon).", "r²SCAN+SOC ground state and band symmetries (6 atoms, 144 k-points): 76 s on 16 vCPUs (Intel Xeon).", "r²SCAN+SOC single point with independent-particle optics (6 atoms, 108 k-points, 6,912-point k-mesh for the optics, 92 empty bands): 27 min on 32 vCPUs (Intel Xeon).", "r²SCAN single point with independent-particle optics (6 atoms, 108 k-points, 6,912-point k-mesh for the optics, 92 bands): 63 s on 16 vCPUs (Intel Xeon).", "r²SCAN single point with independent-particle optics (6 atoms, 294 k-points, 147-point k-mesh for the optics, 92 bands, k·p interpolation between the k-points): 49 s on 4 vCPUs (AMD EPYC).", "Together these used 16 vCPU-hours."]}}